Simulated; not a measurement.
{"material": "amorphous SiO₂/largely crystalline HfO₂ with an oxide layer of 75% Te and 25% Zr", "family": "dipole layers between amorphous silica and largely crystalline hafnia", "design": {"dopant": "Te", "codopant": "Zr", "share": 25}, "added_cations_1e14_per_cm2": {"Te": 5.44, "Zr": 1.81}, "method": "Learned potentials made this structure. NEP89 quenched the two films, and PET-MAD relaxed them, and then, with every mass set to 25 u, melted the middle of the stack at 5000 K, held it at 3200 K for 4.5 ps, cooled it to 1400 K in 9 ps and then to 100 K, and relaxed it. r²SCAN at 500 eV (PAW, Γ point, dipole correction) then relaxed it for up to 12 steps, towards 0.12 eV/Å. Atoms tagged 0 stayed where the potentials put them, and those tagged 2 moved as one body. The undoped stacks' and crystalline oxides' values were calculated beforehand in the DFT code, with the same PAW files. A threshold shift is the vacuum step of a blank, which is the same stack with a layer of HfO₂, less this stack's.", "check_against_measurements": "This method missed its check: for six elements, differences between mean shifts were 0.32 V off, where 0.25 was allowed and predicting no change gives 0.44. That supports a large change's direction, and not its size. The other quantities are unchecked. No measured shift was compared for Te. No measured shift was compared for Zr.", "limits": "There is no silicon channel, gate metal or fixed charge, and the layer was put at the interface by hand. The potentials have no explicit long-range electrostatics. PET-MAD's energies favour large dipoles more than r²SCAN's do, so it probably exaggerates differences between layers. The slab's free faces can set its gap. The melt's height is fixed by an assumed volume for each oxide, which the added thickness mostly repeats.", "note": "This is one small glass. Its step scatters from glass to glass by 0.6 to 1.2 V, depending on the layer, so only the mean of many is a prediction. A state's shares are as the DFT code divides it among the atoms, and another division would give other shares.", "zero_of_the_shifts": "The blank only adds HfO₂ to HfO₂, which should shift nothing, yet its vacuum step lies 0.26 ± 0.05 V from that of the stack with no layer, for an unknown cause. So the zero of these shifts is unsure by about that much, and those from the blank were mostly more negative than the measured ones.", "threshold_shift_of_all_cells_V": {"mean": -0.697, "standard_error": 0.067, "cells": 126, "mean_from_the_stack_with_no_layer": -0.439}, "r2SCAN": {"vacuum_step_hafnia_less_silica_eV": -0.173, "slab_gap_eV": 2.516, "highest_filled_state_shares": {"O": 0.95, "Si": 0.0, "Hf": 0.05, "Zr": 0.0, "Te": 0.0}, "lowest_empty_state_shares": {"O": 0.43, "Si": 0.01, "Hf": 0.01, "Zr": 0.03, "Te": 0.52}, "threshold_shift_V": -0.834, "largest_force_left_eV_per_angstrom": 0.082, "dopants": {"Te": {"effective_coordination_number": 3.47, "oxygen_bond_angstrom": 1.921, "share_of_its_oxygens_on_Si": 0.16, "share_of_its_oxygens_on_Hf": 0.58}, "Zr": {"effective_coordination_number": 4.7, "oxygen_bond_angstrom": 2.051, "share_of_its_oxygens_on_Si": 0.3, "share_of_its_oxygens_on_Hf": 0.4}}, "Si_O_Si_bridges": 45, "oxygens_on_one_Si": 6, "O_O_bonds": 0}, "structure_from_the_learned_potentials": {"cell_angstrom": [10.5, 10.5, 30.0], "elements": "O Si O Si O O O O O O Si O Si O O O O Si O Si O O O Si O O Si O O O O Si Si Si O O Si O Si O O O O O O O Si Si Si O Si O Si Si O Si O O O O Si O Si Si O O O O O O Si O O Hf O O Hf Hf Hf Hf O Hf O O Hf O Hf Hf Hf Hf O Hf O O O Hf O O Hf Hf O O O O O O O O O O O Hf Hf O O O O O Hf O Hf Hf O Hf Hf O O O Hf O O O O O O O Hf O O O O O O O Zr O O Te Te Te O O O O O Te O O O O O O O O O Te Te Zr", "tags": "011100111010010010100100011001100000111000110001110100000111101111111011211212222112122221111221122112222122121211212221211211122221121111121211111111111111111111111111", "positions_angstrom": [[3.092, 1.121, 7.666], [0.609, 9.242, 10.282], [5.485, 5.8, 9.633], [6.198, 8.886, 11.033], [2.183, 6.984, 5.875], [3.866, 6.94, 7.916], [1.899, 2.016, 9.894], [9.906, 8.449, 9.494], [2.814, 0.519, 11.922], [9.058, 6.115, 8.584], [3.794, 9.766, 12.23], [5.565, 9.463, 7.508], [1.804, 0.98, 8.632], [10.474, 5.85, 10.532], [3.583, 2.873, 5.852], [0.832, 9.074, 6.514], [9.078, 3.532, 10.559], [8.568, 6.41, 7.074], [1.699, 10.007, 9.377], [7.041, 9.083, 8.069], [3.903, 4.361, 8.149], [5.718, 4.636, 11.995], [1.005, 6.893, 8.187], [4.42, 4.039, 6.635], [9.868, 6.897, 6.184], [5.97, 7.401, 11.67], [7.566, 0.862, 11.872], [9.535, 0.22, 5.505], [8.294, 2.97, 8.135], [9.97, 9.003, 13.729], [4.802, 9.692, 10.94], [8.001, 0.454, 6.038], [0.483, 0.132, 6.24], [3.167, 1.306, 6.061], [6.786, 10.088, 5.3], [8.024, 4.979, 6.451], [2.449, 7.011, 11.568], [3.266, 8.218, 12.334], [5.648, 3.112, 11.366], [7.524, 7.674, 7.316], [7.779, 2.079, 5.86], [0.487, 0.898, 7.687], [6.96, 8.798, 9.632], [7.836, 5.807, 11.013], [7.997, 10.326, 7.567], [5.934, 3.531, 6.842], [3.774, 6.914, 6.271], [7.993, 2.7, 9.688], [2.642, 2.074, 11.376], [1.292, 7.933, 10.927], [7.532, 3.424, 6.783], [2.064, 5.935, 12.672], [3.947, 5.738, 9.022], [5.308, 9.598, 5.911], [4.627, 8.132, 5.559], [0.841, 7.464, 6.663], [4.285, 0.281, 5.493], [8.036, 1.2, 10.339], [7.103, 9.817, 12.0], [10.457, 10.216, 11.38], [10.081, 10.403, 12.94], [4.343, 5.45, 5.807], [10.304, 6.871, 9.275], [6.225, 5.905, 11.058], [6.473, 3.203, 9.97], [9.645, 4.908, 12.715], [4.161, 2.629, 11.102], [3.056, 6.132, 10.312], [8.755, 0.902, 12.967], [1.712, 0.873, 5.428], [9.233, 5.024, 11.128], [6.463, 2.013, 12.293], [3.721, 3.094, 22.693], [7.738, 6.622, 16.782], [2.52, 8.277, 21.06], [8.922, 8.34, 24.648], [6.314, 8.368, 19.163], [10.218, 3.089, 24.276], [2.307, 8.342, 23.175], [4.97, 3.09, 24.277], [6.442, 10.09, 22.886], [6.447, 1.138, 19.336], [1.186, 2.014, 17.35], [8.971, 6.589, 22.69], [8.928, 10.12, 20.56], [8.921, 1.342, 24.648], [10.218, 6.589, 24.276], [10.22, 10.089, 24.277], [7.556, 1.34, 23.172], [2.9, 3.08, 16.788], [2.89, 6.884, 18.933], [4.081, 3.168, 20.614], [9.372, 7.66, 16.428], [8.97, 10.088, 22.69], [3.673, 8.342, 24.651], [6.658, 4.884, 19.344], [7.405, 4.79, 17.434], [3.672, 4.846, 24.652], [2.306, 4.843, 23.176], [3.97, 6.446, 20.608], [3.139, 2.798, 18.83], [0.863, 4.84, 24.698], [3.672, 1.343, 24.65], [8.922, 4.841, 24.648], [1.193, 6.592, 22.887], [8.018, 5.046, 20.804], [8.972, 3.09, 22.689], [6.115, 8.339, 24.696], [5.449, 6.459, 19.048], [6.444, 3.089, 22.887], [0.82, 10.151, 16.092], [4.97, 10.089, 24.277], [1.421, 1.548, 19.366], [2.309, 10.092, 19.158], [6.114, 1.339, 24.698], [0.206, 6.195, 19.45], [1.193, 3.09, 22.888], [1.193, 10.092, 22.888], [7.557, 4.84, 23.172], [5.158, 10.078, 18.887], [2.305, 1.341, 23.176], [9.035, 6.794, 20.587], [10.235, 0.659, 19.617], [7.556, 8.34, 23.173], [3.854, 10.07, 20.558], [1.581, 6.588, 15.203], [7.669, 1.188, 20.951], [3.721, 10.091, 22.692], [4.969, 6.589, 24.276], [6.442, 6.589, 22.885], [3.722, 6.593, 22.692], [7.688, 9.921, 19.002], [0.493, 3.408, 19.7], [0.864, 8.34, 24.7], [0.67, 0.821, 13.684], [2.491, 1.406, 21.067], [1.447, 8.265, 19.346], [5.234, 4.834, 20.908], [2.73, 4.82, 21.029], [0.864, 1.339, 24.7], [4.978, 1.26, 20.779], [6.114, 4.839, 24.698], [7.987, 5.912, 14.793], [7.69, 8.295, 21.016], [1.816, 4.446, 13.962], [4.553, 10.014, 13.657], [7.981, 6.966, 18.824], [0.109, 4.619, 18.379], [2.832, 6.685, 16.744], [0.36, 1.391, 15.551], [3.289, 4.471, 15.312], [10.408, 4.27, 15.069], [4.491, 1.902, 16.464], [1.798, 4.847, 17.47], [5.013, 8.35, 20.716], [6.199, 1.597, 15.8], [5.827, 3.079, 19.228], [6.193, 7.851, 16.839], [6.143, 10.18, 15.809], [1.977, 3.11, 12.41], [1.902, 2.44, 15.094], [3.615, 8.496, 15.808], [1.469, 7.937, 17.278], [7.16, 1.617, 17.36], [10.249, 8.48, 20.411], [5.285, 8.672, 14.984], [8.719, 4.295, 14.27], [0.354, 8.278, 15.419]]}, "structure_after_r2SCAN": {"cell_angstrom": [10.5, 10.5, 30.0], "elements": "O Si O Si O O O O O O Si O Si O O O O Si O Si O O O Si O O Si O O O O Si Si Si O O Si O Si O O O O O O O Si Si Si O Si O Si Si O Si O O O O Si O Si Si O O O O O O Si O O Hf O O Hf Hf Hf Hf O Hf O O Hf O Hf Hf Hf Hf O Hf O O O Hf O O Hf Hf O O O O O O O O O O O Hf Hf O O O O O Hf O Hf Hf O Hf Hf O O O Hf O O O O O O O Hf O O O O O O O Zr O O Te Te Te O O O O O Te O O O O O O O O O Te Te Zr", "tags": "011100111010010010100100011001100000111000110001110100000111101111111011211212222112122221111221122112222122121211212221211211122221121111121211111111111111111111111111", "positions_angstrom": [[3.092, 1.121, 7.666], [0.636, 9.237, 10.275], [5.489, 5.79, 9.625], [6.236, 8.862, 11.047], [2.183, 6.984, 5.875], [3.866, 6.94, 7.916], [1.917, 2.001, 9.9], [9.919, 8.444, 9.506], [2.839, 0.494, 11.915], [9.058, 6.115, 8.584], [3.828, 9.755, 12.257], [5.565, 9.463, 7.508], [1.804, 0.98, 8.632], [10.481, 5.846, 10.531], [3.583, 2.873, 5.852], [0.832, 9.074, 6.514], [9.135, 3.502, 10.532], [8.568, 6.41, 7.074], [1.71, 9.994, 9.345], [7.041, 9.083, 8.069], [3.903, 4.361, 8.149], [5.733, 4.605, 11.986], [1.005, 6.893, 8.187], [4.42, 4.039, 6.635], [9.868, 6.897, 6.184], [6.015, 7.369, 11.667], [7.617, 0.832, 11.864], [9.535, 0.22, 5.505], [8.294, 2.97, 8.135], [10.042, 8.991, 13.702], [4.847, 9.675, 10.974], [8.001, 0.454, 6.038], [0.483, 0.132, 6.24], [3.167, 1.306, 6.061], [6.786, 10.088, 5.3], [8.024, 4.979, 6.451], [2.474, 7.009, 11.572], [3.298, 8.205, 12.344], [5.682, 3.077, 11.363], [7.524, 7.674, 7.316], [7.779, 2.079, 5.86], [0.487, 0.898, 7.687], [6.97, 8.794, 9.628], [7.847, 5.751, 10.972], [7.997, 10.326, 7.567], [5.934, 3.531, 6.842], [3.774, 6.914, 6.271], [8.025, 2.678, 9.689], [2.678, 2.05, 11.378], [1.325, 7.936, 10.921], [7.532, 3.424, 6.783], [2.077, 5.927, 12.66], [3.947, 5.738, 9.022], [5.308, 9.598, 5.911], [4.627, 8.132, 5.559], [0.841, 7.464, 6.663], [4.285, 0.281, 5.493], [8.07, 1.173, 10.326], [7.164, 9.784, 12.002], [10.501, 10.228, 11.364], [10.14, 10.402, 12.93], [4.343, 5.45, 5.807], [10.305, 6.866, 9.28], [6.242, 5.872, 11.047], [6.512, 3.185, 9.974], [9.628, 4.869, 12.703], [4.206, 2.571, 11.088], [3.065, 6.127, 10.311], [8.804, 0.888, 12.956], [1.712, 0.873, 5.428], [9.253, 4.992, 11.118], [6.513, 1.985, 12.288], [3.809, 3.073, 22.658], [7.785, 6.571, 16.744], [2.596, 8.269, 21.014], [9.009, 8.32, 24.612], [6.412, 8.35, 19.183], [10.306, 3.069, 24.24], [2.395, 8.321, 23.14], [5.058, 3.069, 24.242], [6.53, 10.069, 22.85], [6.542, 1.121, 19.319], [1.317, 1.937, 17.312], [9.058, 6.568, 22.655], [9.016, 10.09, 20.526], [9.009, 1.322, 24.612], [10.306, 6.568, 24.24], [10.307, 10.068, 24.241], [7.643, 1.319, 23.137], [3.003, 3.052, 16.76], [2.978, 6.934, 18.884], [4.172, 3.151, 20.585], [9.456, 7.535, 16.339], [9.058, 10.068, 22.655], [3.76, 8.322, 24.616], [6.731, 4.865, 19.312], [7.447, 4.744, 17.389], [3.76, 4.826, 24.616], [2.394, 4.822, 23.141], [4.05, 6.43, 20.573], [3.228, 2.782, 18.793], [0.95, 4.819, 24.663], [3.76, 1.322, 24.615], [9.009, 4.821, 24.613], [1.281, 6.571, 22.852], [8.105, 5.016, 20.753], [9.06, 3.069, 22.654], [6.203, 8.318, 24.66], [5.526, 6.452, 19.002], [6.531, 3.069, 22.852], [0.88, 10.114, 16.046], [5.057, 10.068, 24.242], [1.516, 1.514, 19.337], [2.435, 10.087, 19.105], [6.202, 1.319, 24.663], [0.288, 6.14, 19.421], [1.28, 3.069, 22.853], [1.281, 10.071, 22.852], [7.644, 4.819, 23.137], [5.262, 10.05, 18.877], [2.393, 1.32, 23.141], [9.124, 6.756, 20.557], [10.363, 0.557, 19.554], [7.643, 8.32, 23.137], [3.956, 10.059, 20.534], [1.715, 6.587, 15.191], [7.781, 1.17, 20.906], [3.809, 10.07, 22.657], [5.057, 6.568, 24.241], [6.53, 6.569, 22.85], [3.809, 6.572, 22.656], [7.79, 9.895, 18.962], [0.545, 3.357, 19.641], [0.951, 8.32, 24.664], [0.72, 0.824, 13.678], [2.584, 1.384, 21.026], [1.516, 8.318, 19.323], [5.321, 4.826, 20.869], [2.817, 4.807, 20.967], [0.951, 1.318, 24.664], [5.079, 1.244, 20.76], [6.202, 4.818, 24.662], [7.996, 5.812, 14.771], [7.776, 8.263, 20.968], [1.913, 4.438, 13.975], [4.566, 10.008, 13.687], [8.068, 6.925, 18.775], [0.211, 4.596, 18.342], [2.929, 6.717, 16.768], [0.444, 1.361, 15.549], [3.408, 4.422, 15.266], [10.486, 4.298, 15.045], [4.621, 1.905, 16.444], [1.9, 4.817, 17.449], [5.106, 8.328, 20.713], [6.311, 1.587, 15.779], [5.909, 3.056, 19.194], [6.26, 7.832, 16.752], [6.226, 10.185, 15.765], [2.04, 3.102, 12.406], [1.968, 2.424, 15.077], [3.703, 8.535, 15.884], [1.509, 7.907, 17.264], [7.264, 1.587, 17.332], [10.326, 8.438, 20.394], [5.348, 8.66, 15.007], [8.796, 4.231, 14.278], [0.435, 8.231, 15.38]]}, "run_times": ["melt and quench of 2 cells with the learned potential PET-MAD, 64 runs (168 atoms): 2,189 to 7,628 s each on 4 vCPUs (AMD EPYC, Intel Xeon).", "r²SCAN relaxation, 128 runs (168 atoms): 124 to 956 s each on 16 vCPUs (AMD EPYC, Intel Xeon).", "HSE06 single point, 3 runs (168 atoms): 392 to 545 s each on 16 vCPUs (AMD EPYC)."]}